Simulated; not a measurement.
{"fragment": "CH3", "formula": "CH3", "covered_by": "Br*, 12 in the cell, or 8.6 a nm²", "face": "Al₃Ti(110)", "about": "Part of a network of reactions for the thermal atomic layer deposition of Al3Ti on itself. The slab was cut from the crystal at rev-vdW-DF2's lattice (a = 3.833, c = 8.610 Å), and is 8.1 Å thick, with its lowest 57% of atoms held and Al outermost. In rev-vdW-DF2 it had the lowest surface energy of 23 endings of 9 low-index faces that aren't polar, each in its smallest cell, at chemical potentials midway between those of the film's equilibria with its two neighbouring solids. In rev-vdW-DF2's tests of this slab with Cl, CO and an adatom, a finer k-mesh than the energies' moved an energy of adsorption by up to 0.03 eV (1.9%), a wider cell (where the site was the same) by 0.007 eV (0.5%), and more held layers by 0.07 eV (4.5%), where the percentages are of those energies' mean size.", "method": "Plane-wave PAW DFT in our DFT code. rev-vdW-DF2 made the structures and vibrations, from starts that learned potentials proposed, and r²SCAN+rVV10, optB88-vdW and RPBE are single points on those structures. optB88-vdW is close kin to rev-vdW-DF2, so their agreement shows little. RPBE has no dispersion, so it binds large fragments too weakly, to the slab and to each other. A star marks what is adsorbed. Energies are electronic, with no zero-point energy unless they say so. PET-MAD ran with D3 dispersion. The slab is Al66Ti18, with its lowest 48 atoms held, in a cell of 1.40 nm² by 25 Å, with a dipole correction. Its k-mesh is 2×2 shifted for structures and 3×3 shifted for energies, which are extrapolated from a Gaussian smearing of 0.2 eV. Each energy had a search for lower electronic states. rev-vdW-DF2's also tested for a magnet, and the other methods have spin only where it found one. In a bond or a structure the slab's atoms are marked (s) and the layer's (l), and z is from the slab's highest atom under the layer alone. Atoms count as bonded within 1.22 times the sum of their covalent radii plus 0.1 Å, and hollows of different stacking aren't told apart. Wavenumbers are with the slab held still, so by the reduced mass the stretch of a bond to one of its atoms is too low, by up to about half where that atom is much the lighter. The layer is held still too, so the stretch of a heavy atom's bond to one of its light atoms can be several times too low. The layer's copies are spectators, and whatever the equation names is added to them. Every structure has that same count, which stay whole on the slab but are arranged anew, and its energy is taken against the layer alone, as its own search arranged it, which needn't be the lowest way. What is added can squeeze the spectators into the rest of a small cell, which can cost more than on a wide face at this coverage. Only a metal atom that is added, bare or in a complex, may bond to spectators, and not if one of its ligands is their like. Any other bond to one counts as another species, and so as another step. Whether such a layer would form, or last at a process's temperature, isn't tested here.", "the_layer_alone_in_rev-vdW-DF2": {"copies_by_their_bonds": {"Br to 2 Al and 1 Ti": 5, "Br to 1 Al": 4, "Br to 2 Al": 3}, "it_rebuilds_the_face": "It moves atoms of the slab by up to about 1.6 Å."}, "known_errors": ["Against 9 binding energies of H, O and small molecules on Ru, Rh and Ir, derived from measurements, the mean absolute error was 0.33 eV (29% of the mean size) in rev-vdW-DF2, 0.49 (43%) in r²SCAN+rVV10, 0.33 (29%) in optB88-vdW and 0.29 (25%) in RPBE. In rev-vdW-DF2, all of them were too strong. RPBE's error is mostly that of NH₃ and two alkanes, which it binds too weakly or not at all. In rev-vdW-DF2, 7 differences between them of over 0.2 eV (0.61 on average) were 25% off, and 100% had the right sign. So rev-vdW-DF2 missed our pass mark (0.2 eV and 25%, with differences under 50% off and 85% right in sign). Trends between faces are barely tested. No measured case had a halogen, a precursor or a large ligand, or was on Mo or a compound.", "That check is of clean faces. Among spectators only two values were checked, water's binding among O on Ru and CO's barrier to burning among O on Rh (with 0.44 of a layer, against the measured 0.5), and the mean absolute error was 0.18 eV (20% of the mean size) in rev-vdW-DF2, 0.33 (37%) in r²SCAN+rVV10, 0.18 (21%) in optB88-vdW and 0.27 (30%) in RPBE. These are too few for a pass.", "A lower arrangement may exist. A fragment that is no step's reactant has seldom had such a start.", "Of 161 random states and tops on covered faces, a search twice as long from another seed found one lower by over 0.1 eV for 29 (18%), by 1.12 eV at most, and only a higher one for 25. It found one for 1 of the 2 that had none.", "In 14 random cases with no spin in the narrower cells, VASP's r²SCAN+rVV10 gave the saddles' heights over their two ends within 0.008 eV of this program's on average (1.0% of their mean size), and 0.04 eV at worst."], "search": "The learned potential PET-MAD relaxed 124 starts, and then 64 changes to the lowest. Some were set aside, as it bonded to a spectator (20 starts); one of the slab's atoms left its site (17 starts); a spectator rose out of contact with the slab (13 starts). Another learned potential relaxed the lowest again. DFT relaxed 5 of the proposed structures.", "reaction": "CH3(g) → CH3*", "its_energy_eV": {"covered": {"r²SCAN+rVV10": -1.56, "optB88-vdW": -2.16, "RPBE": -1.32, "signs": "agree"}, "clean": {"rev-vdW-DF2": -1.94, "r²SCAN+rVV10": -1.76, "optB88-vdW": -1.95, "RPBE": -1.61}}, "rise_from_the_clean_face_eV": {"r²SCAN+rVV10": 0.2, "optB88-vdW": -0.21, "RPBE": 0.29, "signs": "differ"}, "in_rev-vdW-DF2": {"bonded": "C to 1 Al", "bonded_on_the_clean_face": "C to 1 Al", "bonds_to_the_slab_Å": {"C1–Al(s)": [2.01]}, "own_bonds_Å": {"C1–H2": 1.1, "C1–H3": 1.1, "C1–H4": 1.1}, "bader_charge_e": -0.66, "bader_charges_e": {"C1": -0.69, "H2": 0.01, "H3": -0.0, "H4": 0.02}, "work_function_eV": {"the_layer_alone": 5.38, "with_it": 5.24}, "to_the_nearest_spectators_Å": ["H2–Br(l) 3.21", "H4–Br(l) 3.45", "H3–Br(l) 3.46"], "structure_Å": "C1 0.00 0.00 1.21; H2 0.52 0.84 1.68; H3 -1.05 0.03 1.53; H4 0.43 -0.94 1.58; Al(s) 0.21 0.06 -0.79; Br(l) 1.56 3.25 -0.17; Br(l) 1.36 -4.25 1.89; Br(l) -4.07 -1.63 1.80"}, "notes_on_the_results": {"doubts": ["CH3*, with the layer, moves an atom of the slab by about 1.76 Å, so it doesn't simply lie on the face as that was cut."]}, "run_times": ["a search for a fragment's layers with the learned potential PET-MAD (102 atoms): 3,345 s on 16 vCPUs (AMD EPYC).", "anneals by molecular dynamics, and relaxations with a learned potential, and not DFT (96 atoms): 150 s on one shared H100.", "relaxations with a learned potential, and not DFT, 2 runs (96 to 100 atoms): 1 s each on one shared H100.", "rev-vdW-DF2 relaxation of a slab in our DFT code, 10 runs (96 to 100 atoms): 72 to 273 s each on 16 vCPUs (AMD EPYC, Intel Xeon).", "rev-vdW-DF2 single point on a slab in our DFT code, with a search for lower electronic states, 3 runs (96 to 100 atoms): 23 to 516 s each on 16 vCPUs (AMD EPYC, Intel Xeon).", "a search for a fragment's poses with the learned potential PET-MAD (88 atoms): 124 s on 16 vCPUs (AMD EPYC).", "a search for a fragment's poses among spectators with the learned potential PET-MAD (100 atoms): 649 s on 16 vCPUs (AMD EPYC).", "r²SCAN+rVV10 single point on a slab in our DFT code, with a search for lower electronic states, 2 runs (96 to 100 atoms): 117 to 167 s each on 16 vCPUs (AMD EPYC).", "optB88-vdW single point on a slab in our DFT code, with a search for lower electronic states, 2 runs (96 to 100 atoms): 52 to 65 s each on 16 vCPUs (AMD EPYC).", "RPBE single point on a slab in our DFT code, with a search for lower electronic states, 2 runs (96 to 100 atoms): 37 to 40 s each on 16 vCPUs (AMD EPYC).", "rev-vdW-DF2 force constants of an adsorbate by finite differences in our DFT code (100 atoms): 533 s on 16 vCPUs (Intel Xeon)."]}